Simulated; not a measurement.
{"formula": "Zr4Rh5Ir", "space_group": "C2/m", "property": "electric field gradients and quadrupole couplings", "method": {"name": "r²SCAN", "program": "dft", "known_error": "These runs use's own PAW data, which differ from the ground state's."}, "notes": ["The gradients are for atoms at rest. Vzz is the tensor's principal value of largest size. A coupling is the size of eQVzz/h, for the isotope's tabulated quadrupole moment Q (Stone, IAEA, INDC(NDS)-0833, 2021). A site's number counts its element's sites in the structure's order.", "Spin–orbit coupling is left out, which can move the gradients at and beside Ir. In our tests it moved some heavy elements' by next to nothing, and Bi's in Bi₂Se₃ by over half."], "caution": "Some of these results are doubtful; see the notes after them.", "values": {"sites": {"Zr1": {"Vzz_1e21_V_per_m2": 3.81, "asymmetry": 0.17, "isotope": "91Zr", "quadrupole_coupling_size_MHz": 16.2, "highest_NQR_line_MHz": 4.84}, "Zr2": {"Vzz_1e21_V_per_m2": 1.35, "asymmetry": 0.92, "isotope": "91Zr", "quadrupole_coupling_size_MHz": 5.75, "highest_NQR_line_MHz": 1.54}, "Rh1": {"Vzz_1e21_V_per_m2": 9.95, "asymmetry": 0.41}, "Rh2": {"Vzz_1e21_V_per_m2": -7.6, "asymmetry": 0.38}, "Rh3": {"Vzz_1e21_V_per_m2": 4.55, "asymmetry": 0.6}, "Ir": {"Vzz_1e21_V_per_m2": 23.7, "asymmetry": 0.99, "isotope": "191Ir", "quadrupole_coupling_size_MHz": 467, "highest_NQR_line_MHz": 269}}}, "structure": {"cell": {"a": 14.838, "b": 4.3, "c": 5.622, "beta": 111.11}, "sites": [["Zr", "4i", 0.1959, 0, 0.6238], ["Zr", "4i", 0.4193, 0, 0.1593], ["Rh", "2a", 0, 0, 0], ["Rh", "4i", 0.205, 0, 0.1191], ["Rh", "4i", 0.3856, 0, 0.6508], ["Ir", "2c", 0, 0, 0.5]], "relaxed_in": "r²SCAN", "starting_structure": "a calculated one from the Alexandria database"}, "ground_state": {"method": "r²SCAN", "program": "dft", "energy_above_hull_meV_per_atom": 18, "magnetic_order": "none"}, "notes_on_the_results": {"notes": ["By Löwdin's projections in the DFT code, Ir's d orbitals hold 8.04 electrons, and dxy + dx²−y² − (dxz + dyz)/2 − dz² is 0.00, with z along the axis of Vzz. These counts move charge from anions to cations, so they compare only between sites with like neighbours, and to about 0.03 electron. A positive imbalance makes Vzz more positive, but uneven p orbitals, which aren't counted, often outweigh it.", "The gradient at Ir is less sure than the known error says.", "At Zr1, Zr2, Rh1, Rh2 and Rh3, a coarser mesh of k-points may change the gradient by up to a quarter, or by 0.04 × 10²¹ V/m² where it is small.", "Where the asymmetry is near 1, Vzz's sign and axis say little."]}, "run_times": {"this_property": ["r²SCAN single point with electric field gradients (10 atoms, 2,560 k-points): 38 s on 16 vCPUs (Intel Xeon).", "r²SCAN single point with electric field gradients on a coarser k-mesh as a check (10 atoms, 1,125 k-points): 85 s on 4 vCPUs (Intel Xeon).", "r²SCAN single point (10 atoms, 576 k-points): 20 s on 16 vCPUs (AMD EPYC).", "Together these used 21 vCPU-minutes."]}}